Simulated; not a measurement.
{"formula": "Li2CdSnS4", "space_group": "Pmn2_1", "property": "orbital make-up of the electronic states", "method": {"name": "r²SCAN, with Löwdin's projections of the states", "program": "our DFT code", "known_error": "In our tests on 61 crystals, our DFT code and VASP agreed within 0.05 eV on a centre and 1 point on a share nine times in ten, but another choice of orbitals often changes a share by 10 to 60% of itself, and typically moves a centre by 0.1 eV, or by 0.3 for an early metal's d and 0.7 for a metal's p."}, "notes": ["Our DFT code projects the states on free atoms' orbitals, made orthogonal by Löwdin's method, and our own script averages over energy, so counts and shares are approximate.", "A shell's centre is the mean energy of the middle 80% of its filled states, over all its element's atoms, and its marks are the means around their 10% and 90% points. Its count includes its share of the bonds, so a formally empty shell has one too.", "In our tests against measurement (in arXiv:1505.05245 and arXiv:2007.11150), r²SCAN put the d states of Zn and Cd 1.6 to 3.2 eV too high.", "Energies are from the valence-band top, and states are counted down to −17 eV. A shell may have gaps between its marks, so its centre is a mean and needn't be a level. Weight in a distant band can pull a mark far out, and the centre too.", "The shares of the highest filled and the lowest empty state are means over any states that are degenerate with them. Those within 0.3 eV can differ, since a flatter band nearby can outweigh that state.", "These states are calculated without spin–orbit coupling, which would split Sn 5p.", "The remaining notes are on the crystal's structure and ground state.", "The gap in r²SCAN is typically 20 to 30% too narrow, by our tests."], "caution": "Some of these results are doubtful; see the notes after them.", "values": {"filled_shells": {"Cd 4d": {"electrons_per_atom": 10.0, "centre_eV": -7.23, "lower_mark_eV": -7.4, "upper_mark_eV": -6.9}, "Sn 5s": {"electrons_per_atom": 1.1, "centre_eV": -7.78, "lower_mark_eV": -12.6, "upper_mark_eV": -5.6}, "Sn 5p": {"electrons_per_atom": 2.0, "centre_eV": null, "lower_mark_eV": null, "upper_mark_eV": -2.0}, "S 3p": {"electrons_per_atom": 5.0, "centre_eV": -1.53, "lower_mark_eV": -3.9, "upper_mark_eV": -0.4}}, "shares_within_0.3_eV_of_the_valence_band_top_percent": {"S 3p": 96, "Cd 4d": 2, "the rest": 2}, "shares_within_0.3_eV_of_the_conduction_band_bottom_percent": {"S 3p": 31, "Sn 5s": 19, "Sn 5p": 1, "the rest": 49}, "shares_of_the_highest_filled_state_percent": {"S 3p": 97, "Cd 4d": 2, "the rest": 1}, "shares_of_the_lowest_empty_state_percent": {"S 3p": 25, "Sn 5s": 18, "Sn 5p": 1, "the rest": 56}}, "structure": {"cell": {"a": 8, "b": 6.988, "c": 6.536}, "sites": [["Li", "4b", 0.2482, 0.1684, 0], ["Cd", "2a", 0, 0.3419, 0.5], ["Sn", "2a", 0, 0.6698, 0.9977], ["S", "2a", 0, 0.3424, 0.1089], ["S", "2a", 0, 0.6847, 0.63], ["S", "4b", 0.2408, 0.8375, 0.1257]], "relaxed_in": "r²SCAN", "starting_structure": "a measured one from the Crystallography Open Database"}, "ground_state": {"method": "r²SCAN", "program": "our DFT code", "energy_above_hull_meV_per_atom": 0, "magnetic_order": "none"}, "notes_on_the_results": {"notes": ["Part of Sn 5p lies far down, among the s bands, which pull its lower mark down to −11.7 eV, and can pull its centre too, which comes out at −5.12 eV, so neither is given as a value.", "The rest of the states lies in shells that aren't named, such as most elements' outer s, or in no orbital, as between the atoms. At the conduction-band bottom it is so large that the named shells are a poor description. Most metals' empty p shells aren't projected on, so their neighbours' counts and shares take in part of that weight."]}, "run_times": {"this_property": ["Our DFT code, r²SCAN single point with density of states (16 atoms, 48 k-points, 504-point k-mesh for the density of states): 31 s on 16 vCPUs (AMD EPYC)."]}}